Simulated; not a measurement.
{"formula": "FePt2Cu", "space_group": "P4/mmm", "property": "plasma frequency and Fermi velocity", "method": {"name": "r²SCAN", "program": "The DFT code and BoltzTraP2 26.3.1", "known_error": "In our tests on 28 metals, its plasma frequencies missed the measured ones by 13% in the median and were mostly too high, most of all in the magnets Fe and FeSn, at 1.7 and 2.6 times the measured."}, "notes": ["BoltzTraP2 interpolated the bands from 448 irreducible k-points. The sums over the Fermi surface are at 300 K, without spin–orbit coupling. The plasma frequency is Drude's, unscreened. All electrons are taken to have one mean free path λ, which isn't calculated. Correlations that make electrons heavier are left out.", "These are the figures of the magnetic order that is given, and can change much with that order.", "The remaining notes are on the crystal's structure and ground state.", "r²SCAN puts the magnetic metals Cr, Fe and Co too low in energy beside many of their compounds, so one that has been made can seem unstable, most of all where that element is among its competing phases.", "r²SCAN can give a metal moments that are too large, or that the real one lacks, and can choose the wrong order."], "caution": "The crystal's structure or ground state is in some doubt; see the notes after the results.", "values": {"plasma_frequency_eV": 3.13, "rms_fermi_velocity_1e5_m_per_s": 4.17, "resistivity_times_mean_free_path_1e-16_ohm_m2": 23.3, "lowest_plasma_frequency_eV": 2.84, "highest_plasma_frequency_eV": 3.65, "resistivity_times_mean_free_path_along_best_axis_1e-16_ohm_m2": 16.3, "resistivity_times_mean_free_path_along_worst_axis_1e-16_ohm_m2": 29.7}, "structure": {"cell": {"a": 3.933, "c": 3.539}, "sites": [["Fe", "1a", 0, 0, 0], ["Pt", "2e", 0, 0.5, 0.5], ["Cu", "1c", 0.5, 0.5, 0]], "relaxed_in": "r²SCAN", "starting_structure": "a calculated one from the Materials Project"}, "ground_state": {"method": "r²SCAN", "program": "dft", "energy_above_hull_meV_per_atom": 21, "magnetic_order": "antiferromagnetic"}, "notes_on_the_results": {"notes": ["The plasma frequency is 2.84 eV in the ab plane and 3.65 along c, with a root mean square of 3.13.", "The resistivity times λ is 29.7 × 10⁻¹⁶ Ω m² in the ab plane and 16.3 along c, with a harmonic mean of 23.3.", "The remaining notes are on the crystal's structure and ground state.", "The crystal lies 21 meV per atom above another structure of this formula, one from OQMD in space group I4/mmm."]}, "run_times": {"this_property": ["r²SCAN single point with band energies, 5 runs (8 atoms, 784 k-points, spin-polarised): from 15 s (bands at 80 k-points) to 38 s (bands at 195 k-points) on 16 vCPUs (AMD EPYC), summing to 2.2 min.", "BoltzTraP2, band interpolation and Boltzmann transport, 3 runs (8 atoms, 12 bands): from 8 s (195 irreducible k-points) to 12 s (448 irreducible k-points) on 4 vCPUs (Intel Xeon), summing to 30 s.", "Together these used 37 vCPU-minutes."]}}